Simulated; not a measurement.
{"material": "amorphous SiO₂/largely crystalline HfO₂ with an oxide layer of 75% Ti and 25% Dy", "family": "dipole layers between amorphous silica and largely crystalline hafnia", "design": {"dopant": "Dy", "codopant": "Ti", "share": 75}, "added_cations_1e14_per_cm2": {"Dy": 1.81, "Ti": 5.44}, "method": "Learned potentials made this structure. NEP89 quenched the two films, and PET-MAD relaxed them, and then, with every mass set to 25 u, melted the middle of the stack at 5000 K, held it at 3200 K for 4.5 ps, cooled it to 1400 K in 9 ps and then to 100 K, and relaxed it. r²SCAN in our DFT code at 500 eV (PAW, Γ point, dipole correction) then relaxed it for up to 12 steps, towards 0.12 eV/Å. Atoms tagged 0 stayed where the potentials put them, and those tagged 2 moved as one body. The undoped stacks' and crystalline oxides' values were calculated beforehand in our DFT code, with the same PAW files. A threshold shift is the vacuum step of a blank, which is the same stack with a layer of HfO₂, less this stack's. The learned potential is poor for open 4f shells, so it melted Y in place of Dy, and only the DFT relaxation tells the two apart. There Dy is trivalent, with its 4f electrons held in the core, so their levels are left out of the gap.", "check_against_measurements": "This method missed its check: for six elements, differences between mean shifts were 0.32 V off, where 0.25 was allowed and predicting no change gives 0.44. That supports a large change's direction, and not its size. The other quantities are unchecked. Measured with Dy alone, in other stacks: about −0.25 V from a 1 nm cap, of which an unknown share reached the interface (Van Elshocht et al., Journal of Vacuum Science and Technology B 27, 209, 2009). Measured with Ti alone, in other stacks: about +0.25 V for 1 nm of its oxide (Maeng et al., Applied Physics Letters 96, 082905, 2010).", "limits": "There is no silicon channel, gate metal or fixed charge, and the layer was put at the interface by hand. The potentials have no explicit long-range electrostatics. PET-MAD's energies favour large dipoles more than r²SCAN's do, so it probably exaggerates differences between layers. The slab's free faces can set its gap. The melt's height is fixed by an assumed volume for each oxide, which the added thickness mostly repeats.", "note": "This is one small glass. Its step scatters from glass to glass by 0.6 to 1.2 V, depending on the layer, so only the mean of many is a prediction. A state's shares are as our DFT code divides it among the atoms, and another division would give other shares.", "caution": "Some of these results are doubtful; see the notes after them.", "zero_of_the_shifts": "The blank only adds HfO₂ to HfO₂, which should shift nothing, yet its vacuum step lies 0.26 ± 0.05 V from that of the stack with no layer, for an unknown cause. So the zero of these shifts is unsure by about that much, and those from the blank were mostly more negative than the measured ones. This layer's mean shift is negative from the blank and positive from the stack with no layer, so the calculation doesn't show which way it moves a threshold.", "threshold_shift_of_all_cells_V": {"mean": -0.011, "standard_error": 0.064, "cells": 127, "mean_from_the_stack_with_no_layer": 0.257}, "r2SCAN": {"vacuum_step_hafnia_less_silica_eV": -1.116, "slab_gap_eV": 3.083, "highest_filled_state_shares": {"O": 0.95, "Si": 0.0, "Hf": 0.05, "Dy": 0.0, "Ti": 0.0}, "lowest_empty_state_shares": {"O": 0.18, "Si": 0.0, "Hf": 0.02, "Dy": 0.0, "Ti": 0.79}, "threshold_shift_V": -0.738, "largest_force_left_eV_per_angstrom": 0.105, "dopants": {"Dy": {"effective_coordination_number": 5.67, "oxygen_bond_angstrom": 2.283, "share_of_its_oxygens_on_Si": 0.18, "share_of_its_oxygens_on_Hf": 0.64}, "Ti": {"effective_coordination_number": 4.36, "oxygen_bond_angstrom": 1.869, "share_of_its_oxygens_on_Si": 0.22, "share_of_its_oxygens_on_Hf": 0.61}}, "Si_O_Si_bridges": 43, "oxygens_on_one_Si": 10, "O_O_bonds": 0}, "structure_from_the_learned_potentials": {"cell_angstrom": [10.5, 10.5, 29.0], "elements": "O O O O O O O O O O Si O O Si O Si O Si Si Si O O Si O Si Si O O O O O O O O O Si Si Si Si O O O O Si Si Si Si O O O O O O Si O Si Si Si O Si Si O O O Si O O O O O O O Hf O O Hf O O O Hf Hf O Hf O Hf Hf Hf Hf O Hf O O Hf O O O Hf Hf Hf O O O O O O O O O O O O Hf Hf O Hf Hf O O O Hf O O Hf O O O O O Hf O O O O O O Hf O O Hf O O O O Hf O Dy O O Ti Ti Ti O O O O Dy O O O O O O Ti Ti O O Ti", "tags": "00000010100110011001011100111000000101111111001101010010101110101011111111121122221111221121212211222221111222121122121111112121212212212211222211111111111111111111111", "positions_angstrom": [[5.554, 1.892, 6.275], [6.562, 4.452, 5.767], [10.26, 9.547, 7.712], [0.335, 1.472, 8.831], [4.855, 10.169, 7.639], [3.696, 0.195, 5.299], [9.133, 5.193, 11.808], [0.95, 10.071, 5.386], [1.615, 9.06, 12.701], [6.982, 8.707, 7.74], [5.445, 3.518, 6.569], [1.202, 10.269, 17.022], [5.924, 1.712, 13.576], [2.313, 3.588, 6.203], [0.058, 5.784, 7.978], [3.483, 7.314, 9.644], [3.333, 3.286, 14.176], [0.138, 5.9, 6.363], [1.889, 1.726, 8.435], [1.897, 4.001, 13.784], [4.656, 7.613, 8.545], [2.178, 6.964, 8.757], [0.559, 8.401, 13.86], [7.768, 3.826, 9.947], [2.177, 0.62, 5.759], [10.296, 10.442, 9.041], [6.744, 4.441, 12.475], [2.471, 0.641, 11.753], [8.568, 2.481, 11.806], [8.821, 9.131, 5.682], [3.919, 3.954, 6.111], [5.776, 3.847, 8.159], [0.394, 7.495, 6.014], [2.238, 0.575, 7.367], [6.264, 9.827, 5.499], [5.85, 0.466, 12.502], [7.304, 8.705, 6.127], [3.541, 1.726, 11.001], [0.971, 6.017, 9.286], [10.072, 7.432, 12.998], [8.945, 0.274, 9.914], [6.442, 6.019, 9.925], [3.189, 8.652, 10.585], [2.744, 4.78, 11.139], [7.601, 5.665, 6.209], [6.919, 4.729, 8.963], [8.73, 0.878, 11.463], [4.999, 1.132, 11.241], [7.612, 5.646, 7.832], [2.154, 5.117, 12.611], [9.173, 5.46, 5.763], [10.07, 0.487, 12.26], [2.057, 3.175, 7.75], [10.387, 9.056, 6.17], [0.885, 9.72, 10.054], [5.102, 0.3, 6.155], [6.835, 7.434, 10.679], [5.566, 8.991, 8.505], [1.585, 4.673, 9.99], [2.012, 9.596, 11.184], [8.015, 3.989, 11.578], [7.103, 7.134, 5.672], [5.065, 9.75, 13.166], [1.957, 2.213, 5.336], [9.581, 6.744, 11.58], [1.336, 4.87, 5.853], [6.133, 8.817, 10.061], [8.459, 7.599, 10.768], [3.466, 3.316, 11.295], [0.318, 6.807, 10.533], [3.058, 1.528, 9.496], [7.363, 0.178, 11.996], [4.589, 2.54, 18.215], [9.809, 4.03, 17.758], [8.194, 6.822, 20.089], [1.271, 7.104, 22.169], [9.885, 6.752, 18.111], [8.228, 4.32, 19.794], [8.271, 5.738, 23.645], [10.021, 4.439, 23.274], [4.773, 1.855, 22.172], [4.773, 5.735, 23.641], [10.073, 5.406, 19.585], [8.257, 1.678, 20.034], [1.237, 4.249, 17.061], [8.355, 8.071, 18.461], [6.519, 9.688, 23.271], [6.524, 4.442, 23.272], [4.502, 6.555, 13.83], [6.568, 0.199, 19.657], [6.52, 8.215, 21.879], [1.203, 4.59, 15.11], [1.27, 1.853, 22.173], [1.327, 4.328, 19.35], [1.27, 8.544, 23.694], [8.269, 0.486, 23.648], [4.967, 8.205, 18.047], [10.119, 0.363, 19.593], [10.019, 9.689, 23.272], [3.022, 2.965, 21.887], [10.021, 2.965, 21.886], [8.268, 8.545, 23.691], [4.774, 3.295, 23.698], [9.497, 1.27, 17.808], [0.555, 1.6, 15.517], [4.872, 9.592, 19.709], [4.808, 6.804, 19.871], [4.768, 0.486, 23.644], [10.021, 8.215, 21.882], [3.021, 8.216, 21.882], [4.445, 4.338, 19.196], [8.27, 7.103, 22.166], [2.843, 5.702, 19.485], [6.763, 6.784, 18.012], [4.77, 7.104, 22.167], [3.022, 4.439, 23.274], [1.319, 1.356, 20.049], [1.272, 5.734, 23.642], [3.405, 0.799, 18.051], [6.431, 5.422, 19.554], [6.55, 1.472, 18.008], [1.224, 6.772, 20.103], [8.23, 2.909, 18.352], [1.546, 7.86, 15.018], [8.272, 3.296, 23.698], [0.908, 9.378, 19.453], [10.018, 5.686, 21.686], [9.518, 9.081, 17.119], [8.271, 1.852, 22.173], [4.982, 1.732, 20.017], [1.27, 3.293, 23.701], [3.013, 0.437, 21.687], [4.632, 6.666, 16.71], [3.021, 5.688, 21.687], [10.017, 0.437, 21.688], [2.786, 10.231, 19.623], [4.77, 8.543, 23.695], [6.518, 0.437, 21.687], [1.004, 0.904, 13.561], [3.036, 8.476, 18.382], [1.268, 0.485, 23.646], [6.523, 5.687, 21.684], [6.524, 2.966, 21.884], [3.019, 9.69, 23.272], [8.404, 9.587, 19.788], [1.117, 8.02, 17.414], [2.132, 5.948, 17.557], [1.054, 2.8, 13.11], [6.272, 0.237, 16.462], [9.788, 0.17, 16.23], [6.117, 6.001, 13.489], [10.361, 9.748, 14.519], [6.736, 9.424, 17.915], [6.572, 4.14, 17.79], [6.438, 7.259, 12.228], [3.852, 8.56, 14.439], [5.015, 1.779, 16.167], [2.698, 2.919, 17.095], [7.887, 0.353, 15.739], [2.697, 0.322, 14.763], [3.701, 6.022, 10.639], [4.973, 9.387, 16.217], [6.11, 5.714, 16.385], [4.998, 2.814, 14.63], [5.77, 4.355, 15.128], [6.998, 6.565, 15.1], [2.267, 1.037, 16.372]]}, "structure_after_r2SCAN": {"cell_angstrom": [10.5, 10.5, 29.0], "elements": "O O O O O O O O O O Si O O Si O Si O Si Si Si O O Si O Si Si O O O O O O O O O Si Si Si Si O O O O Si Si Si Si O O O O O O Si O Si Si Si O Si Si O O O Si O O O O O O O Hf O O Hf O O O Hf Hf O Hf O Hf Hf Hf Hf O Hf O O Hf O O O Hf Hf Hf O O O O O O O O O O O O Hf Hf O Hf Hf O O O Hf O O Hf O O O O O Hf O O O O O O Hf O O Hf O O O O Hf O Dy O O Ti Ti Ti O O O O Dy O O O O O O Ti Ti O O Ti", "tags": "00000010100110011001011100111000000101111111001101010010101110101011111111121122221111221121212211222221111222121122121111112121212212212211222211111111111111111111111", "positions_angstrom": [[5.554, 1.892, 6.275], [6.562, 4.452, 5.767], [10.26, 9.547, 7.712], [0.335, 1.472, 8.831], [4.855, 10.169, 7.639], [3.696, 0.195, 5.299], [9.189, 5.057, 11.715], [0.95, 10.071, 5.386], [1.605, 8.902, 12.598], [6.982, 8.707, 7.74], [5.445, 3.518, 6.569], [1.097, 9.816, 16.868], [5.84, 1.561, 13.407], [2.313, 3.588, 6.203], [0.058, 5.784, 7.978], [3.5, 7.251, 9.626], [3.144, 2.904, 14.033], [0.138, 5.9, 6.363], [1.889, 1.726, 8.435], [1.782, 3.776, 13.669], [4.656, 7.613, 8.545], [2.221, 6.88, 8.719], [0.549, 8.211, 13.73], [7.81, 3.783, 9.864], [2.177, 0.62, 5.759], [10.296, 10.442, 9.041], [6.778, 4.327, 12.361], [2.488, 0.552, 11.739], [8.555, 2.359, 11.733], [8.821, 9.131, 5.682], [3.919, 3.954, 6.111], [5.776, 3.847, 8.159], [0.394, 7.495, 6.014], [2.238, 0.575, 7.367], [6.264, 9.827, 5.499], [5.826, 0.294, 12.364], [7.304, 8.705, 6.127], [3.562, 1.64, 10.969], [1.012, 5.947, 9.259], [10.016, 7.275, 12.92], [8.929, 0.213, 9.876], [6.401, 5.975, 9.933], [3.204, 8.597, 10.544], [2.769, 4.687, 11.11], [7.601, 5.665, 6.209], [6.919, 4.729, 8.963], [8.714, 0.761, 11.428], [5.002, 0.964, 11.093], [7.612, 5.646, 7.832], [2.123, 4.944, 12.574], [9.173, 5.46, 5.763], [10.037, 0.331, 12.227], [2.057, 3.175, 7.75], [10.387, 9.056, 6.17], [0.9, 9.697, 10.011], [5.102, 0.3, 6.155], [6.85, 7.381, 10.671], [5.566, 8.991, 8.505], [1.622, 4.591, 9.949], [2.02, 9.528, 11.129], [8.057, 3.876, 11.491], [7.103, 7.134, 5.672], [5.036, 9.586, 13.029], [1.957, 2.213, 5.336], [9.586, 6.614, 11.486], [1.336, 4.87, 5.853], [6.146, 8.772, 10.066], [8.479, 7.47, 10.66], [3.529, 3.234, 11.261], [0.37, 6.734, 10.51], [3.047, 1.484, 9.481], [7.361, 0.032, 11.946], [4.548, 2.013, 18.078], [9.713, 3.502, 17.612], [8.163, 6.26, 19.909], [1.199, 6.495, 21.994], [9.827, 6.224, 17.92], [8.129, 3.762, 19.635], [8.198, 5.13, 23.47], [9.949, 3.83, 23.098], [4.701, 1.246, 21.997], [4.701, 5.127, 23.466], [9.99, 4.864, 19.4], [8.177, 1.102, 19.869], [1.146, 3.7, 16.907], [8.29, 7.509, 18.275], [6.447, 9.079, 23.096], [6.451, 3.834, 23.097], [4.495, 6.326, 13.683], [6.5, -0.371, 19.479], [6.447, 7.607, 21.704], [1.115, 4.318, 15.02], [1.198, 1.245, 21.998], [1.253, 3.764, 19.155], [1.197, 7.935, 23.519], [8.197, -0.123, 23.473], [4.889, 7.672, 17.849], [10.05, -0.224, 19.424], [9.947, 9.081, 23.097], [2.95, 2.356, 21.712], [9.949, 2.357, 21.71], [8.196, 7.936, 23.516], [4.702, 2.687, 23.523], [9.429, 0.76, 17.676], [0.568, 1.355, 15.493], [4.801, 9.021, 19.514], [4.713, 6.244, 19.717], [4.695, -0.123, 23.468], [9.949, 7.606, 21.707], [2.949, 7.608, 21.706], [4.403, 3.777, 19.1], [8.198, 6.495, 21.991], [2.771, 5.138, 19.308], [6.691, 6.25, 17.887], [4.698, 6.495, 21.992], [2.95, 3.83, 23.099], [1.251, 0.764, 19.866], [1.199, 5.126, 23.467], [3.335, 0.285, 17.905], [6.327, 4.864, 19.396], [6.48, 0.926, 17.852], [1.15, 6.193, 19.932], [8.144, 2.37, 18.208], [1.527, 7.597, 14.85], [8.2, 2.688, 23.523], [0.831, 8.794, 19.248], [9.946, 5.078, 21.511], [9.437, 8.577, 16.923], [8.199, 1.244, 21.998], [4.924, 1.148, 19.855], [1.198, 2.684, 23.526], [2.941, -0.171, 21.512], [4.55, 6.038, 16.645], [2.949, 5.08, 21.512], [9.944, -0.172, 21.513], [2.709, 9.665, 19.441], [4.698, 7.935, 23.52], [6.446, -0.171, 21.512], [0.969, 0.78, 13.508], [2.963, 7.962, 18.158], [1.196, -0.124, 23.471], [6.45, 5.079, 21.509], [6.451, 2.357, 21.709], [2.947, 9.082, 23.097], [8.333, 9.018, 19.599], [1.058, 7.491, 17.2], [2.041, 5.41, 17.407], [0.86, 2.652, 12.963], [6.2, -0.274, 16.292], [9.729, -0.312, 16.129], [6.138, 5.827, 13.381], [10.346, 9.534, 14.396], [6.664, 8.882, 17.715], [6.474, 3.586, 17.617], [6.54, 7.193, 12.244], [3.765, 8.326, 14.183], [4.962, 1.283, 16.016], [2.713, 2.47, 16.966], [7.81, -0.112, 15.599], [2.641, 0.007, 14.64], [3.695, 5.97, 10.648], [4.879, 8.858, 16.028], [6.047, 5.187, 16.255], [4.811, 2.428, 14.556], [5.62, 3.959, 14.936], [6.964, 6.156, 15.052], [2.207, 0.608, 16.286]]}, "notes_on_the_results": {"known_limit": "Where our DFT code holds a lanthanide's 4f shell in the core, it uses pslibrary's PAW files with an added f projector. That projector was set by agreement with VASP, so a repeat in VASP isn't wholly independent. "}, "run_times": ["melt and quench of 2 cells with the learned potential PET-MAD, 64 runs (167 atoms): 2,048 to 5,146 s each on 4 vCPUs (AMD EPYC, Intel Xeon).", "r²SCAN relaxation in our DFT code, 127 runs (167 atoms): 100 to 1,174 s each on 16 vCPUs (AMD EPYC, Intel Xeon).", "HSE06 single point in our DFT code, 4 runs (167 atoms): 507 to 1,115 s each on 16 vCPUs (AMD EPYC, Intel Xeon)."]}